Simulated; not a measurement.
{"formula": "BiTeI", "space_group": "P6_3mc", "property": "refractive index and optical absorption", "method": {"name": "r²SCAN with spin–orbit coupling, by independent particles, with the shift that would give HSE06's gap without the coupling, and without excitons, local fields or phonons", "program": "dft", "known_error": "In our tests it missed 15 measured gaps of compounds of Tl, Pb or Bi by 0.4 eV on average, mostly too low, and eight refractive indices were 4% too high."}, "notes": ["Each transition is smeared by 0.1 eV, which limits how well an onset is placed.", "Local fields would lower the index and the absorption most for light polarised perpendicular to its layers. In our tests on four layered semiconductors, that index less the one within the layers was 0.2 to 0.6 too high, so a large birefringence may be half the real one, and a small one many times too small or of the wrong sign.", "The remaining notes are on the crystal's structure and ground state.", "The ground state's two gaps alone don't show whether spin–orbit coupling has inverted the bands.", "Without spin–orbit coupling, the gap in r²SCAN+rVV10 of a compound of Pb, Bi or Po can be far wider than the real one, as it is in PbTe and Bi₂Te₃.", "With spin–orbit coupling a gap in r²SCAN+rVV10 is usually too narrow, unless the bands are inverted, so it needn't be nearer the real one than the gap without."], "caution": "Some of these results are doubtful; see the notes after them.", "values": {"refractive_index_at_long_wavelengths": 3.79, "electronic_permittivity": 14.4, "refractive_index_at_589_nm": 4.09, "refractive_index_at_589_nm_by_polarisation": {"across c": 4.04, "along c": 4.25}, "birefringence_at_long_wavelengths": 0.632, "birefringence_at_589_nm": 0.208, "abbe_number": null, "onset_of_direct_absorption_at_1_per_μm_eV": 0.57, "onset_above_band_gap_eV": 0.01, "onset_of_direct_absorption_at_10_per_μm_eV": 1.34, "direct_absorption_at_589_nm_per_μm": 24, "efficiency_of_an_ideal_solar_cell_0.5_μm_thick_by_direct_absorption_percent": 16.6}, "measured": ["Measured on BiTeI (P3m1): electronic permittivity 19 (in the basal plane)."], "structure": {"cell": {"a": 4.354, "c": 14.067}, "sites": [["Bi", "2b", "1/3", "2/3", 0], ["Te", "2b", "1/3", "2/3", 0.3788], ["I", "2a", 0, 0, 0.1494]], "relaxed_in": "r²SCAN+rVV10", "starting_structure": "a guess, made by putting other elements into another crystal's structure, and relaxing or resizing it with learned potentials"}, "ground_state": {"method": "r²SCAN+rVV10", "program": "dft", "energy_above_hull_meV_per_atom": 0, "magnetic_order": "none"}, "notes_on_the_results": {"notes": ["Every transition is moved up by 0.20 eV, which without the coupling would make the least direct gap 1.74 eV, as in HSE06. The coupling narrows r²SCAN's least direct gap by 1.18 eV, to 0.37 eV, which the shift makes 0.57 eV. It narrows r²SCAN's band gap by 1.15 eV, and the same change turns the 1.71 eV in HSE06 into 0.55 eV.", "Some polarisation reaches 1 per μm at 0.57 eV, and at 1.18 eV all of them do, a spread of 0.61 eV. By axis, it is first reached at 0.57 eV across c and 1.18 eV along c.", "Up to 8 eV, the mean ε₂, smoothed by 0.1 eV, has peaks of 18 at 2.6 eV and 13 at 4.0 eV.", "Light of 589 nm lies above the direct gap, so the index there is the real part of a complex one, which we haven't tested and which can change fast with the wavelength. The mean index rises by 0.1561 from 656 to 486 nm, for an Abbe number of 19.8, which doesn't count, since the crystal absorbs at or near those wavelengths.", "Sunlight (AM1.5G) offers 64.6 mA/cm² above the band gap of 0.55 eV, of which a film 500 nm thick on a mirror, with no reflection at its front, absorbs 62.0. With only the radiative loss of a perfect absorber with that gap, a film's efficiency would be 16.6%.", "Without the coupling, by the same functional and shift, absorption would reach 1 per μm at 1.79 eV, which is 0.08 eV above its band gap of 1.71 eV; at 589 nm the absorption would be 3.7 per μm and the index 4.35; a film's efficiency would be 25.3%.", "HSE06's own gap with the coupling is 0.43 eV, where this spectrum takes 0.55."]}, "run_times": {"this_property": ["r²SCAN single point, 2 runs (6 atoms): 9 s (54 k-points) and 12 s (243 k-points) on 4 vCPUs (Intel Xeon).", "r²SCAN single point with band energies, 4 runs (6 atoms, 54 k-points): from 11 s (bands at 4 k-points) to 19 s (bands at 46 k-points) on 4 vCPUs (Intel Xeon), summing to 62 s.", "HSE06 single point with band energies (6 atoms, 72 k-points, bands at 3 k-points): 35 s on 16 vCPUs (Intel Xeon).", "r²SCAN+SOC single point with band energies (6 atoms, 54 k-points, with a search for the band edges over many further k-points): 13 s on 16 vCPUs (Intel Xeon).", "r²SCAN+SOC single point with independent-particle optics (6 atoms, 243 k-points, 15,552-point k-mesh for the optics, 176 bands): 23 min on 16 vCPUs (Intel Xeon).", "r²SCAN single point with independent-particle optics (6 atoms, 243 k-points, 15,552-point k-mesh for the optics, 88 bands): 1.9 min on 16 vCPUs (Intel Xeon).", "r²SCAN single point with independent-particle optics (6 atoms, 98 k-points, 88 bands, k·p interpolation between the k-points): 59 s on 4 vCPUs (Intel Xeon).", "Together these used 7.1 vCPU-hours."]}}